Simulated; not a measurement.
{"formula": "Li2GeO3", "space_group": "Cmc2_1", "property": "the electronic and static permittivities, Born charges and optical vibrations at Γ", "method": {"name": "the dielectric response, starting from the crystal as relaxed in HSEsol", "program": "our DFT code", "run_in": "HSEsol", "as_run": ["Our DFT code calculated the response to a field and the vibrations at Γ by perturbation theory in HSEsol, for the relaxed crystal. The force constants come from a coarser k-mesh than usual, and are corrected by the change that r²SCAN shows between the two."], "by_quantity": ["birefringence: HSEsol, of the electrons alone, at long wavelengths; in size", "refractive index: HSEsol, of the electrons alone, at long wavelengths"], "in_general": "Perturbation theory gives the electronic permittivity and, except in most magnets, the Born charges. Where it can't take the ground state's functional, another stands in. Harmonic vibrations give the ions' part. Against measurements, r²SCAN's electronic permittivity was typically 5% off (HSE06's 2%), at worst 31% high or 66% low, and the top frequency 3%. Across 120 crystals, r²SCAN's static permittivity was typically 4% off below 20, and 21% above. Our DFT code gives the electrons' response and force constants. A repeat uses VASP. Our own scripts take slopes where runs give only forces or Berry phases, impose symmetry and sum rules, find the modes, and apply Gonze and Lee's formulas."}, "notes": ["Our DFT code calculated the response to a field and the vibrations at Γ by perturbation theory in HSEsol, for the relaxed crystal. The force constants come from a coarser k-mesh than usual, and are corrected by the change that r²SCAN shows between the two."], "structure": {"cell": {"a": 9.54, "b": 5.417, "c": 4.806}, "sites": [["Li", "8b", 0.176, 0.1577, 0], ["Ge", "4a", 0, 0.3209, 0.4917], ["O", "4a", 0, 0.3663, 0.8629], ["O", "8b", 0.1529, 0.1815, 0.3981]], "relaxed_in": "HSEsol", "starting_structure": "a measured one from the Crystallography Open Database"}, "values": {"electronic_permittivity": 2.79, "static_permittivity": 6.4, "refractive_index": 1.669, "birefringence": 0.031, "lowest_optical_vibration_at_Γ_in_cm⁻¹": 157, "highest_vibration_at_Γ_without_the_longitudinal_shift_in_cm⁻¹": 833, "highest_vibration_at_Γ_with_the_longitudinal_shift_in_cm⁻¹": 927}, "notes_on_the_results": {"notes": ["Electronic permittivity ε∞, with the ions held: 2.76 along a, 2.75 along b and 2.85 along c, with a mean of 2.79. Well below the gap and above the vibrations, the mean gives a refractive index of 1.669, and the birefringence is 0.031.", "Born charges in e, as means over directions: Li +1.04, Ge +3.07 (principal values +2.80, +3.05 and +3.37), O1 −1.84 (principal values −2.73, −1.59 and −1.20), O2 −1.65 (principal values −2.01, −1.49 and −1.45). For a shift and a field along c they are +1.02, +3.37, −2.40 and −1.51.", "Static permittivity, with the ions free and the cell held: 5.76 along a, 5.94 along b and 7.38 along c, with a mean of 6.36. Of the 3.57 that the ions add to the mean, 0.63 comes from the vibration at 347 cm⁻¹ (kinetic energy 70% Li, 18% O and 12% Ge), 0.38 from that at 440 cm⁻¹ (75% Li and 24% O) and 0.37 from that at 368 cm⁻¹ (88% Li and 10% O). The polar vibrations' mean frequency, weighted by what each adds and taken over inverse squares, is 408 cm⁻¹.", "Optical vibrations at Γ, without the longitudinal shift, run from 157 to 833 cm⁻¹, and number 33. The lowest one's kinetic energy is 62% Ge and 32% O, and the highest one's 91% O. With the field that a long polar wave brings, the highest frequency in any direction is 927 cm⁻¹, and that vibration's kinetic energy is 75% O and 20% Ge."]}, "run_times": {"this_calculation": ["Our DFT code, HSEsol DFPT Γ-point phonons with their ground state (12 atoms, 36 k-points): 6.6 min on 16 vCPUs (AMD EPYC).", "Our DFT code, r²SCAN DFPT Γ-point phonons with their ground state (12 atoms, 36 k-points): 4.0 min on 4 vCPUs (AMD EPYC).", "Our DFT code, r²SCAN DFPT Γ-point phonons with their ground state (12 atoms, 96 k-points): 72 s on 16 vCPUs (AMD EPYC).", "Our DFT code, HSEsol single point (12 atoms, 3×3×3 k-mesh): 9 s on 16 vCPUs (Intel Xeon).", "Our DFT code, HSEsol DFPT permittivity and Born charges with their ground state (12 atoms, 3×3×3 k-mesh, 4×4×4 k-mesh for the field's response in a reduced basis, 3×3×3 k-mesh for the exact exchange in that response): 14 min on 16 vCPUs (AMD EPYC).", "Together these used 6.0 vCPU-hours."]}}